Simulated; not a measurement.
{"step": "AlH2(acac)* → AlH2* + acac*", "abbreviations": {"acac": "acetylacetonate, C5H7O2"}, "face": "η₂-CuAl(001)", "about": "Part of a network of reactions for the thermal atomic layer deposition of CuAl on itself. The slab was cut from the crystal at rev-vdW-DF2's lattice (a = 12.064, b = 4.085, c = 6.914 Å), and is 11.3 Å thick, with its lowest 70% of atoms held and Al and Cu outermost. That cell is monoclinic, with β = 124.9°. In rev-vdW-DF2 it had the lowest surface energy of 43 endings of 6 low-index faces that aren't polar, each in its smallest cell, at chemical potentials midway between those of the film's equilibria with its two neighbouring solids. In rev-vdW-DF2's tests of this slab with Cl, CO and an adatom, a finer k-mesh than the energies' moved an energy of adsorption by up to 0.02 eV (1.6%), a wider cell (where the site was the same) by 0.01 eV (1.1%), and more held layers by 0.05 eV (3.6%), where the percentages are of those energies' mean size. The film is taken to be this form of the crystal, though it may grow in another, or be amorphous.", "method": "Plane-wave PAW DFT in our DFT code. rev-vdW-DF2 made the structures and vibrations, from starts that learned potentials proposed, and r²SCAN+rVV10, optB88-vdW and RPBE are single points on those structures. optB88-vdW is close kin to rev-vdW-DF2, so their agreement shows little, and RPBE has no dispersion, so it binds large fragments too weakly. A star marks what is adsorbed. Each fragment is alone in its cell on a clean face, where a film that grows is crowded and rough. Energies are electronic, with no zero-point energy unless they say so. The slab is Al60Cu55, with its lowest 80 atoms held, in a cell of 1.23 nm² by 30 Å, with a dipole correction. Its k-mesh is 2×2 shifted for structures and 3×3 shifted for energies, which are extrapolated from a Gaussian smearing of 0.2 eV. Each energy had a search for lower electronic states. rev-vdW-DF2's also tested for a magnet, and the other methods have spin only where it found one. Wavenumbers are with the slab held still, so by the reduced mass the stretch of a bond to one of its atoms is too low, by up to about half where that atom is much the lighter. Reactants and products are each at their lowest found, and apart, from runs that aren't among those timed here. Free molecules and solids were relaxed in rev-vdW-DF2 too, in cells and meshes of their own, and each method has one cutoff for them and the slab. Atoms count as bonded within 1.22 times the sum of their covalent radii plus 0.1 Å, and hollows of different stacking aren't told apart.", "search": "The learned potential PET-MAD began 32 scans, and refined the lowest, which it also tried at 24 other places. Another learned potential climbed from 32 copies of the lowest tops. DFT tried 3 of the lowest paths, and a lower one may exist. Moves between sites and conformers are taken to be faster than the step. One calculator jumped between all these structures, which is the likely cause of any warning on its trajectory's energy.", "known_errors": ["Against 15 barriers of small molecules on Ru, Rh, Ir and NiAl, derived from measurements (three are those of functionals that match molecular beams, one of them RPBE), the mean absolute error was 0.41 eV (46% of the mean size) in rev-vdW-DF2, 0.50 (55%) in r²SCAN+rVV10, 0.35 (39%) in optB88-vdW and 0.16 (18%) in RPBE. On average rev-vdW-DF2 put the 7 from the gas 0.56 eV (77%) too low, the 5 splittings on the surface 0.29 eV (31%) too low and the 3 recombinations 0.28 eV (22%) too high. In rev-vdW-DF2, 29 differences between them of over 0.2 eV (0.87 on average) were 58% off, and 86% had the right sign. So rev-vdW-DF2 missed our pass mark (0.2 eV and 25%, with differences under 50% off and 85% right in sign). RPBE met it. Trends between faces are barely tested. No measured case had a halogen, a precursor or a large ligand, or was on Mo or a silicide.", "In all 26 whole reactions that were checked against tabulated enthalpies (of metal halides, carbonyls and RuO₄), all four methods put the way from the gaseous precursor to the film too far uphill, by a mean 1.6 to 1.9 eV a molecule (47% to 57% of the mean size). Their spread doesn't show this error, and how it's shared among the steps is unknown.", "A random 162 steps were searched again on PET-MAD alone, about three times as hard and from another seed. In rev-vdW-DF2 its top was over 0.1 eV lower (about 14% of a typical barrier) in 24, and that much higher in 11. Only 10 of the lower ones were converged saddles that lead to the products, and those were at most 0.5 eV lower.", "As a test of the program alone, VASP made r²SCAN+rVV10 single points on the same structures for 1099 steps of smaller fragments without spin. Its barriers differed from our DFT code's by a mean 0.004 eV (0.6% of their mean size), and by at most 0.03."], "outcome": "In DFT a rough band between a minimum of the reactants and one of the products showed no saddle above both, so the top is the highest minimum on it.", "top_above_the_reactants_eV": {"rev-vdW-DF2": 1.39, "r²SCAN+rVV10": 1.42, "optB88-vdW": 1.44, "RPBE": 0.88, "range": "0.56 eV, 44% of their mean size (0.05 eV without RPBE)"}, "top_above_the_free_molecule_eV": {"rev-vdW-DF2": -1.32, "r²SCAN+rVV10": -1.48, "optB88-vdW": -1.45, "RPBE": -0.22, "range": "1.26 eV, 113% of their mean size (0.16 eV without RPBE)", "signs": "agree"}, "reaction_energy_eV": {"rev-vdW-DF2": 0.92, "r²SCAN+rVV10": 0.91, "optB88-vdW": 0.99, "RPBE": 0.42, "range": "0.57 eV, 70% of their mean size (0.08 eV without RPBE)", "signs": "agree"}, "rates": {"about": "By transition-state theory, at kT/h over the highest in free energy of the top and the two sides, with no tunnelling, diffusion or count of equivalent paths. Where two fragments meet, a constant is per site, and is to be multiplied by both coverages. The adsorbate's atoms vibrate harmonically on a rigid slab, with imaginary modes and those under 50 cm⁻¹ raised to that, which understates the entropy of what is loosely bound.", "°C": [200, 300, 400], "forward": {"rev-vdW-DF2_zero_point_change_to_the_top_eV": -0.03, "rev-vdW-DF2_prefactor_over_the_top_at_300_°C_per_s": "6.8e+15", "log10_rate_constant_per_s": {"rev-vdW-DF2": [1.2, 3.9, 5.8], "r²SCAN+rVV10": [0.9, 3.6, 5.6], "optB88-vdW": [0.6, 3.5, 5.4], "RPBE": [6.6, 8.4, 9.6], "range": [6.0, 4.9, 4.2], "range_without_RPBE": [0.6, 0.4, 0.4]}}, "backward": {"rev-vdW-DF2_zero_point_change_to_the_top_eV": -0.02, "rev-vdW-DF2_prefactor_over_the_top_at_300_°C_per_s": "5.0e+13", "log10_rate_constant_per_s": {"rev-vdW-DF2": [8.7, 9.7, 10.4], "r²SCAN+rVV10": [8.4, 9.4, 10.2], "optB88-vdW": [9.0, 9.9, 10.6], "RPBE": [8.9, 9.9, 10.5], "range": [0.6, 0.5, 0.4], "range_without_RPBE": [0.6, 0.5, 0.4]}}, "from_the_gas": {"about": "Of an ideal gas that is trapped at every collision, and then either leaves or takes this step, on 15 sites a nm².", "collisions_per_site_and_s_at_10_Pa": [7100.0, 6500.0, 6000.0], "log10_chance_per_collision": {"rev-vdW-DF2": [0.0, 0.0, 0.0], "r²SCAN+rVV10": [0.0, 0.0, 0.0], "optB88-vdW": [0.0, 0.0, 0.0], "RPBE": [-2.0, -2.2, -2.3], "range": [2.0, 2.2, 2.3], "range_without_RPBE": [0.0, 0.0, 0.0]}}}, "in_rev-vdW-DF2": {"apart": {"AlH2(acac)*": "Al to 3 Al and 1 Cu; O to 1 Al (×2); C to 1 Al; H to 1 Al", "AlH2*": "Al to 3 Al and 2 Cu; H to 1 Al (×2)", "acac*": "O to 1 Al (×2)"}, "along_the_path": {"before": {"eV_against_the_top_on_the_structures_mesh": -1.34, "parting_Al1–O7_Å": 1.93, "bonded": "Al to 3 Al and 1 Cu; C to 1 Al; O to 1 Al (×2); H to 1 Al"}, "top": {"eV_against_the_top_on_the_structures_mesh": 0.0, "parting_Al1–O7_Å": 3.44, "bonded": "Al to 2 Al and 1 Cu; O to 1 Al (×2); H to 1 Al"}, "after": {"eV_against_the_top_on_the_structures_mesh": 0.0, "parting_Al1–O7_Å": 3.44, "bonded": "Al to 2 Al and 1 Cu; O to 1 Al (×2); H to 1 Al"}}, "at_the_top": {"bonds_to_the_slab_Å": {"Al1–Cu(s)": [2.36], "Al1–Al(s)": [2.63, 2.81], "O7–Al(s)": [1.81], "O15–Al(s)": [1.81], "H16–Al(s)": [1.76]}, "own_bonds_Å": {"C2–C6": 1.5, "C6–O7": 1.29, "C6–C8": 1.41, "C8–C10": 1.4, "C10–C11": 1.5, "C10–O15": 1.29, "Al1–H16": 1.75, "Al1–H17": 1.6}, "bader_charge_e": -0.97, "bader_charges_e": {"Al1": 1.65, "C2": 0.01, "C6": 0.75, "O7": -1.37, "C8": -0.04, "C10": 0.74, "C11": 0.01, "O15": -1.35}, "work_function_eV": {"clean": 4.09, "with_it": 3.51}, "d_band_centre_of_the_bonded_atoms_when_clean_eV": -3.45, "largest_move_of_a_slab_atom_Å": 0.38, "wavenumbers_cm-1": "38 41 57 61 90 108 117 132 168 169 182 223 280 295 328 360 434 447 485 518 543 613 623 792 934 939 994 1006 1008 1024 1187 1258 1261 1268 1338 1341 1370 1407 1412 1414 1432 1497 1519 1818 2922 2929 2976 2987 3047 3049 3107", "structure_Å": "Al1 0.00 0.00 2.03; C2 -5.03 0.76 3.38; H3 -5.70 1.09 2.57; H4 -4.39 1.62 3.63; H5 -5.62 0.47 4.26; C6 -4.18 -0.37 2.88; O7 -3.44 -0.12 1.85; C8 -4.15 -1.61 3.52; H9 -4.71 -1.70 4.45; C10 -3.43 -2.74 3.10; C11 -3.40 -3.98 3.92; H12 -3.95 -3.89 4.86; H13 -3.81 -4.82 3.33; H14 -2.35 -4.25 4.14; O15 -2.78 -2.79 1.98; H16 0.08 -1.73 1.75; H17 0.18 0.18 3.61; Al(s) 0.25 -1.65 0.00; Cu(s) -0.74 0.75 -0.08; Al(s) 1.74 0.89 0.00; Al(s) -3.22 0.47 0.16; Al(s) -3.02 -3.16 0.23"}}, "notes": ["Another path has a saddle in rev-vdW-DF2, at +0.52 eV from this top.", "No barrier was sought between the gas and its adsorbed state."], "run_times": ["a search for a fragment's poses with the learned potential PET-MAD (132 atoms): 1,087 s on 16 vCPUs (Intel Xeon).", "a search for a step's saddles with the learned potential PET-MAD (132 atoms): 2,860 s on 16 vCPUs (AMD EPYC).", "rev-vdW-DF2 search for a saddle and its ends in our DFT code, with the learned potential PET-MAD choosing the steps (132 atoms): 3,060 s on 16 vCPUs (AMD EPYC).", "rev-vdW-DF2 relaxation of a slab in our DFT code (115 atoms): 109 s on 16 vCPUs (Intel Xeon).", "rev-vdW-DF2 single point on a slab in our DFT code, with a search for lower electronic states, 3 runs (115 to 132 atoms): 36 to 521 s each on 16 vCPUs (AMD EPYC).", "r²SCAN+rVV10 single point on a slab in our DFT code, with a search for lower electronic states, 2 runs (115 to 132 atoms): 228 to 257 s each on 16 vCPUs (AMD EPYC).", "optB88-vdW single point on a slab in our DFT code, with a search for lower electronic states, 2 runs (115 to 132 atoms): 135 to 301 s each on 16 vCPUs (Intel Xeon).", "RPBE single point on a slab in our DFT code, with a search for lower electronic states, 2 runs (115 to 132 atoms): 85 to 87 s each on 16 vCPUs (AMD EPYC).", "searches for saddles and their ends with a learned potential, and not DFT (132 atoms): 21 s on one shared H100.", "rev-vdW-DF2 force constants of an adsorbate by finite differences in our DFT code, 3 runs (132 atoms): 906 to 1,721 s each on 16 vCPUs (AMD EPYC, Intel Xeon)."]}